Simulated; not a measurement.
{"formula": "Mg2In6Ga", "space_group": "C2/m", "property": "electric field gradients and quadrupole couplings", "method": {"name": "r²SCAN", "program": "dft", "known_error": "In our tests on 74 crystals, 83 quadrupole couplings of various elements lay typically 10% from the measured ones, and within 25% four times in five, though small ones can be far off."}, "notes": ["The gradients are for atoms at rest. Vzz is the tensor's principal value of largest size. A coupling is the size of eQVzz/h, for the isotope's tabulated quadrupole moment Q (Stone, IAEA, INDC(NDS)-0833, 2021). A site's number counts its element's sites in the structure's order.", "Spin–orbit coupling is left out, which can move the gradients at and beside In. In our tests it moved some heavy elements' by next to nothing, and Bi's in Bi₂Se₃ by over half."], "caution": "Some of these results are doubtful; see the notes after them.", "structure": {"cell": {"a": 16.215, "b": 3.173, "c": 9.98, "beta": 121.41}, "sites": [["Mg", "4i", 0.3587, 0, 0.7262], ["In", "4i", 0.025, 0, 0.7007], ["In", "4i", 0.1907, 0, 0.0513], ["In", "4i", 0.3425, 0, 0.4078], ["Ga", "2a", 0, 0, 0]], "relaxed_in": "r²SCAN", "starting_structure": "a calculated one from the Alexandria database"}, "values": {"sites": {"Mg": {"Vzz_1e21_V_per_m2": 0.21, "asymmetry": 0.56, "isotope": "25Mg", "quadrupole_coupling_size_MHz": 1.02, "highest_NQR_line_MHz": 0.29}, "In1": {"Vzz_1e21_V_per_m2": 2.62, "asymmetry": 0.31, "isotope": "115In", "quadrupole_coupling_size_MHz": 48.9, "highest_NQR_line_MHz": 8.08}, "In2": {"Vzz_1e21_V_per_m2": -2.92, "asymmetry": 0.73, "isotope": "115In", "quadrupole_coupling_size_MHz": 54.4, "highest_NQR_line_MHz": 8.67}, "In3": {"Vzz_1e21_V_per_m2": -2.72, "asymmetry": 0.5, "isotope": "115In", "quadrupole_coupling_size_MHz": 50.8, "highest_NQR_line_MHz": 8.29}, "Ga": {"Vzz_1e21_V_per_m2": -5.15, "asymmetry": 0.43, "Vzz_axis": "at 47° to its shortest bond (to In)", "isotope": "69Ga", "quadrupole_coupling_size_MHz": 21.3, "highest_NQR_line_MHz": 11.0}}}, "ground_state": {"method": "r²SCAN", "program": "dft", "energy_above_hull_meV_per_atom": 62, "magnetic_order": "none"}, "notes_on_the_results": {"notes": ["By Löwdin's projections, Ga's p orbital along the axis of Vzz holds 0.98 electrons, and the two across it 0.70 each on average. These counts move charge from anions to cations, so they compare only between sites with like neighbours, and to about 0.03 electron. In our tests such counts followed large changes of a gradient, but not always those of about 10%.", "At Mg, In1, In2 and In3, a coarser mesh of k-points may change the gradient by up to a quarter, or by 0.04 × 10²¹ V/m² where it is small.", "The remaining notes are on the crystal's structure and ground state.", "Another structure of this formula, one from Alexandria in space group P-1, lies 13 meV per atom below the crystal."]}, "run_times": {"this_property": ["r²SCAN single point with electric field gradients, 2 runs (9 atoms): 11 s (960 k-points) and 69 s (1,944 k-points) on 16 vCPUs.", "r²SCAN single point (9 atoms, 432 k-points): 19 s on 16 vCPUs (Intel Xeon).", "Together these used 26 vCPU-minutes."]}}